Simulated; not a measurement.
{"formula": "Na4MgTeO6", "space_group": "C2", "property": "point defect", "of": {"defect": "N on O's site", "site": ["O", "4c", 0.2001, 0.6477, 0.7077]}, "method": {"name": "HSE06 supercell at one k-point, with the atoms held where r²SCAN left them after a search in PBEsol, and corrected for its size", "program": "VASP 6.6.1, with our DFT code for the band gap and the permittivities, and pydefect 0.10.1 for the correction"}, "notes": ["VASP then ran HSE06 on three of the defect's structures and on the perfect cell, with the atoms held. Those are the states that were stable in r²SCAN or might become so, and the hybrid hasn't tested any other charge. The valence-band top is the perfect cell's highest level, moved by r²SCAN's step from its k-point to the true top, and the gap of 4.6 eV is HSE06's by our DFT code. These values leave out spin–orbit coupling, which hardly changes the ground state's gap.", "Each charge's spin was chosen at a k-point that splits degenerate levels, and in PBEsol unless another came close there, so a higher one may be the true one. Only the nearest neighbours are listed, so longer bonds may be left out.", "The remaining notes are on the crystal's structure and ground state.", "The gap in r²SCAN is typically 20 to 30% too narrow, by our tests."], "caution": "Some of these results are doubtful; see the notes after them.", "structure": {"cell": {"a": 5.449, "b": 9.397, "c": 5.67, "beta": 109.25}, "sites": [["Na", "2a", 0, 0, 0], ["Na", "2a", 0, 0.3177, 0], ["Na", "2a", 0, 0.6637, 0], ["Na", "2b", 0, 0.1597, 0.5], ["Mg", "2b", 0, 0.8273, 0.5], ["Te", "2b", 0, 0.4927, 0.5], ["O", "4c", 0.2001, 0.6477, 0.7077], ["O", "4c", 0.225, 0.4811, 0.296], ["O", "4c", 0.2361, 0.351, 0.709]], "relaxed_in": "r²SCAN", "starting_structure": "a guess, made by putting other elements into another crystal's structure, and relaxing or resizing it with learned potentials"}, "values": {"host_band_gap_eV": 4.6, "stable_charges": [1, 0, -1], "transition_levels": [{"charges": "+1/0", "above_valence_band_eV": 1.28, "below_conduction_band_eV": 3.33}, {"charges": "0/-1", "above_valence_band_eV": 2.98, "below_conduction_band_eV": 1.62}]}, "ground_state": {"method": "r²SCAN", "program": "our DFT code", "energy_above_hull_meV_per_atom": 0, "magnetic_order": "none"}, "notes_on_the_results": {"notes": ["Charges from +1 to −1 were calculated, in a supercell of 96 atoms whose images lie 10.9 Å apart. There, at one mean-value k-point, away from Γ, VASP relaxed 13 defect structures with PBEsol, and then, with r²SCAN, the best at each charge that the defect held. A relaxation stops, often at its first step in the second functional, once it is predicted to gain under 4 meV more in the first or 8 meV in the second, and that gain is counted. One that runs out of steps may have up to 50 meV left. The size correction (after Kumagai and Oba) uses a static permittivity of 6.8 to 10.8 by axis. Of three sites it is on the one that is lowest at a charge of −1, by 0.02 and 0.05 eV in PBEsol. Its other charges were started only there, and on another site its levels may differ.", "As the Fermi level rises through the gap, the defect's charge goes from +1 to 0, then −1. (+1/0) lies 1.28 eV above the valence-band top and 3.33 eV below the conduction-band bottom. (0/−1) lies 2.98 eV above the valence-band top and 1.62 eV below the conduction-band bottom.", "Counting from the valence-band top, the study from r²SCAN's energies, in the same gap, has (+1/0) at 1.36 eV; (0/−1) at 3.02 eV.", "At a charge of −1, it has 1 Te at 1.93 Å, 1 Mg at 2.10 Å and 4 Na at 2.27 to 2.37 Å, where O had 1 Te at 1.96 Å, 1 Mg at 2.14 Å and 4 Na at 2.27 to 2.49 Å. At a charge of 0, with one unpaired electron and 81% of the atoms' spin on one N, it has 1 Te at 2.01 Å, 1 Mg at 2.17 Å and 4 Na at 2.30 to 2.47 Å, where O had 1 Te at 1.96 Å, 1 Mg at 2.14 Å and 4 Na at 2.27 to 2.49 Å. At a charge of +1, with two unpaired electrons and 77% of the atoms' spin on one N, it has 1 Te at 2.08 Å, 1 Mg at 2.32 Å, 4 Na at 2.36 to 2.58 Å and 1 O at 2.53 Å, where O had 1 Te at 1.96 Å, 1 Mg at 2.14 Å, 4 Na at 2.27 to 2.49 Å and 1 O at 2.63 Å.", "HSE06 often makes so wide a gap too narrow, by a few tenths of an eV or, in the widest, by over 2 eV, so levels may lie further from one edge or both than is given, and one just inside the true gap may be missed.", "Another form of this crystal is 1 meV per atom lower, so this one may be unstable to a distortion that this supercell can't hold."], "on_the_method": {"known_error": "Only two deep acceptors' levels were checked, which were 0.06 and 0.13 eV deeper than measured."}}, "run_times": {"this_property": ["Our DFT code, r²SCAN single point (12 atoms, 84 k-points): 12 s on 4 vCPUs (Intel Xeon).", "Our DFT code, HSE06 single point with band energies (12 atoms, 36 k-points, bands at 1 k-point): 48 s on 16 vCPUs (Intel Xeon).", "Our DFT code, r²SCAN single point with band energies (12 atoms, 135 k-points, bands at 4 k-points): 17 s on 4 vCPUs (Intel Xeon).", "Our DFT code, r²SCAN DFPT Γ-point phonons, permittivity and Born charges with their ground state (12 atoms, 84 k-points, further k-points of its own for the field's response): 41 s on 16 vCPUs (Intel Xeon).", "pydefect, finite-size charge corrections, 14 runs: 1 to 2 s each on 4 vCPUs, summing to 26 s.", "Its runs, timed or not, include those on the perfect crystal, and the semilocal search for the defect's structures."]}}